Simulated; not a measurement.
{"material": "amorphous Ti₇₇Hf₂₃ oxide", "nominal_atomic_percent": {"Hf": 7.67, "O": 66.67, "Ti": 25.67}, "how_its_cells_were_made": "The learned potential PET-MAD-S 1.6 cooled 6 melts of about 102 atoms (starting temperature 2900 to 3300 K) at 65 to 73 K/ps, with its pressure corrected to DFT's, to 45% of their starting temperature, and then to 300 K in a few ps. VASP, in r²SCAN+rVV10 without spin, then relaxed each glass's atoms and volume at 0 K. Springs kept the hot anions from pairing. So fast a quench leaves more disorder than a real glass has, and the composition may really crystallise or unmix.", "cell": "Number 5 of 6. One cell's values scatter about the glass's.", "atoms_in_the_cell": {"Hf": 8, "O": 68, "Ti": 26}, "structure": {"method": "A learned potential's quench, last relaxed in r²SCAN+rVV10 by our DFT code.", "cubic_cell_side_angstrom": 10.524, "positions_angstrom": {"Hf": [[0.08, 5.83, 2.24], [1.51, 0.89, 4.57], [9.61, 3.88, 4.78], [7.93, 0.33, 10.07], [6.11, 4.83, 5.16], [5.55, 9.37, 2.56], [2.49, 2.22, 9.55], [10.52, 8.67, 10.13]], "O": [[3.27, 4.71, 3.14], [6.41, 10.51, 0.99], [8.86, 5.89, 5.22], [5.84, 0.5, 4.37], [6.89, 4.02, 6.92], [0.49, 7.59, 1.28], [8.79, 7.88, 7.07], [3.4, 0.76, 5.54], [8.7, 2.03, 0.81], [7.1, 9.68, 8.63], [2.05, 8.19, 9.68], [5.28, 9.29, 6.59], [2.61, 4.25, 6.16], [3.64, 8.67, 1.42], [0.12, 0.75, 3.01], [4.29, 0.49, 2.34], [8.02, 10.16, 5.95], [6.69, 7.51, 5.51], [0.71, 4.98, 4.03], [2.78, 2.24, 3.6], [1.6, 7.14, 3.39], [9.81, 8.49, 4.18], [6.33, 7.85, 1.33], [0.73, 2.68, 4.94], [1.26, 9.93, 0.94], [0.37, 9.18, 8.15], [0.76, 7.22, 6.35], [4.61, 8.21, 3.9], [2.26, 4.2, 8.96], [9.76, 5.24, 0.48], [8.73, 6.53, 2.58], [2.8, 8.37, 5.9], [6.44, 7.21, 8.11], [4.03, 2.01, 8.1], [8.75, 1.48, 8.31], [9.05, 10.09, 1.5], [7.43, 3.61, 9.23], [9.51, 3.68, 2.69], [5.84, 2.42, 2.37], [3.87, 3.01, 0.53], [4.97, 3.28, 4.83], [6.47, 6.0, 3.51], [8.17, 1.18, 3.62], [6.15, 1.62, 9.75], [1.68, 5.2, 0.9], [8.49, 5.48, 8.1], [3.61, 0.63, 10.33], [0.43, 0.02, 5.99], [10.04, 3.62, 9.23], [4.8, 5.66, 1.14], [5.01, 4.46, 8.48], [10.15, 4.37, 6.75], [10.02, 0.16, 9.87], [8.77, 2.38, 6.02], [7.01, 6.12, 10.24], [1.2, 1.48, 8.2], [3.01, 6.68, 7.96], [5.0, 8.6, 9.7], [0.26, 6.54, 8.82], [3.12, 9.79, 8.06], [1.13, 2.21, 0.53], [4.65, 5.92, 6.06], [7.35, 4.25, 1.37], [6.07, 1.39, 6.89], [8.51, 8.49, 10.18], [1.89, 9.57, 3.67], [7.43, 8.99, 3.41], [7.54, 3.61, 4.25]], "Ti": [[4.26, 0.33, 7.01], [4.66, 7.81, 5.59], [0.68, 5.04, 9.7], [7.79, 2.84, 2.62], [8.66, 3.76, 0.09], [5.06, 1.42, 0.88], [5.8, 2.64, 8.24], [9.72, 6.33, 6.98], [3.4, 4.6, 1.38], [8.81, 3.39, 7.68], [9.0, 10.05, 3.26], [1.97, 8.59, 2.08], [6.5, 6.01, 1.65], [6.74, 8.0, 9.92], [8.11, 7.3, 4.11], [2.19, 3.89, 4.45], [4.65, 1.78, 3.81], [7.2, 8.74, 6.98], [7.35, 1.15, 5.44], [3.44, 5.04, 7.55], [0.09, 0.91, 1.15], [3.46, 9.31, 10.05], [1.97, 8.19, 7.68], [10.38, 0.46, 7.75], [1.14, 8.17, 4.78], [6.72, 5.46, 8.53]]}}, "density": {"method": "The volume that VASP's r²SCAN+rVV10 gave after the learned potential's quench.", "known_error": "It was 4% from the measured density (root mean square) in 45 oxide glasses and dense films.", "g_per_cm3": 5.36}, "thermal_conductivity": {"method": "Calculated by the harmonic theory of Allen and Feldman, in r²SCAN+rVV10 without spin, by our plane-wave PAW DFT code. That relaxed the cell's atoms again at its volume, to 0.003 eV/Å, and found its force constants by perturbation theory, at 500 eV and Γ. They were interpolated to 4×4×4 wavevectors, with the long-ranged forces of the Born charges. A mode's diffusivity sums its couplings to the others by the heat flux, and we gave that sum's delta function a Gaussian's standard deviation of 1.2 meV, which is four spacings of the lower half of the modes. The modes have Bose–Einstein statistics, and the structure is frozen at every temperature. Anharmonicity, the long free paths of sound waves, any electrons' heat and a film's interfaces are left out.", "known_error": "It usually reads low, and it failed its check on films. For about 55 bulk oxide glasses at room temperature, it gave a median 0.8 of the measured value, and 0.65 to 1.1 for eight in ten. About a quarter of those were measured as diffusivities, which we multiplied by our own heat capacities. For 19 oxide and nitride films the median was 0.8 too, but that range was 0.5 to 1.6, and it predicted the changes between one laboratory's films no better than assuming none. In–Zn and In–Ga–Zn oxides read 0.45 to 0.75, and no oxide of Hf or Zr could be checked. Other temperatures are nearly unchecked, and the cold values can be much lower still, as Si₃N₄'s was at 100 K.", "at_300_k_w_per_m_k": 1.07, "along_x_y_and_z_at_300_k_w_per_m_k": [1.04, 1.03, 1.13], "by_temperature_w_per_m_k": {"100 K": 0.436, "150 K": 0.668, "200 K": 0.844, "250 K": 0.972, "300 K": 1.07, "400 K": 1.18, "500 K": 1.25, "600 K": 1.29}}, "dielectric_response": {"method": "Perturbation theory in r²SCAN+rVV10 by our DFT code, on a shifted 2×2×2 mesh, with the ions' part from the harmonic modes at Γ. One soft mode can dominate that part in a cell.", "known_error": "These weren't themselves checked against measurements. In 356 oxide cells both constants were a median 2% above those of a method in VASP, whose static constant erred by about 25% against measured oxides. That one was 1.6 to 1.8 times too high for five of nine films with much La or Zr, and only 0.4 to 0.6 of the four highest measured constants, those of Nb₂O₅, SrTa₂O₆, LaLuO₃ and a bismuth borate.", "electronic_dielectric_constant": 5.37, "static_dielectric_constant": 28.9, "mean_born_charges_e": {"Hf": 5.6, "O": -2.65, "Ti": 5.21}}, "run_times": ["r²SCAN+rVV10 relaxation, perturbation theory with a field and Allen–Feldman sums in our DFT code (102 atoms): 671 s on 16 vCPUs (AMD EPYC)."]}